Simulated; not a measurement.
{"formula": "FeSi", "space_group": "P2_13", "property": "the elastic constants, and the bulk, shear and Young's moduli", "method": {"name": "small strains, starting from the crystal as relaxed in PBE+D3", "program": "our DFT code", "run_in": "PBE+D3", "as_run": ["Our DFT code strained the relaxed crystal, in PBE+D3."], "in_general": "The cell is strained slightly along each independent direction, its atoms are relaxed, and the elastic constants are read from the stresses, in the ground state's own method and magnetic order. The moduli are Hill's means for a dense polycrystal at 0 K. They say how a perfect crystal gives at first, and nothing of when it yields or breaks. Our DFT code, VASP or ABINIT gives the forces and stresses, and our own scripts fit the constants to them. Outside our DFT code they also relax the atoms, and they correct VASP's stress for its cutoff."}, "notes": ["Our DFT code strained the relaxed crystal, in PBE+D3."], "structure": {"cell": {"a": 4.401}, "sites": [["Fe", "4a", 0.1126, 0.1126, 0.1126], ["Si", "4a", 0.4087, 0.4087, 0.4087]], "relaxed_in": "PBE+D3", "starting_structure": "a calculated one from the Materials Project"}, "values": {"bulk_modulus_in_GPa": 238, "shear_modulus_in_GPa": 157, "Young's_modulus_in_GPa": 386}, "notes_on_the_results": {"notes": ["Elastic constants in GPa (atoms relaxed under strains of about 1%): C₁₁ = 427, C₁₂ = 144, C₄₄ = 168.", "A polycrystal, by Hill's mean: bulk modulus 238 GPa, shear modulus 157 GPa, Young's modulus 386 GPa, Poisson's ratio 0.23."]}, "run_times": {"this_calculation": ["Our DFT code, PBE+D3 relaxation in a fixed cell for the elastic constants, 2 runs (8 atoms, 15×15×15 k-mesh): 71 s (4 steps) and 3.6 min (5 steps) on 16 vCPUs (Intel Xeon)."]}}